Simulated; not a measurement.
{"conductor": "Ru (hcp)", "boundary": "(11-21)[1-100] symmetric tilt boundary", "disorientation_deg": 35, "guest": "P", "series": ["The resistance that guests add to the (11-21)[1-100] symmetric tilt boundary of Ru (hcp)", "The resistance that P adds to conductors' grain boundaries"], "method": "Landauer transmission at zero bias between two semi-infinite perfect crystals, from plane-wave PAW DFT in our DFT code, in r²SCAN, PBEsol and LAK (the meta-GGA of Lebeda, Aschebrock and Kümmel), all on one structure. The junction's potential comes from a slab of 77 atoms, with about 15 Å or more of each crystal, k-points that span 38 Å or more, a Gaussian smearing of 0.1 eV and no search for lower electronic states. Each crystal's potential comes from a bulk run of its own. The plane waves fade out smoothly around 450 eV in r²SCAN, 360 eV in PBEsol and 570 eV in LAK. The conductance per area, G, is averaged over the electrons' energies at 300 K, with the atoms at rest, and is summed over 588 inequivalent k-points in r²SCAN, which the program refined. With G₁ and G₂ the perfect crystals' ballistic conductances, the specific resistance is 1/G − (1/G₁ + 1/G₂)/2, a formula that takes the arriving electrons' directions to be randomised. 1 fΩ m² is 10⁻¹⁵ Ω m². Those sizes and methods are of the cell with 4.77 guests per nm². The clean boundary has the same cutoffs, in its own repeat.", "structure_found_by": "The clean boundary is flat, ordered and at 0 K. 2,897 trials on interatomic potentials, ranked by the learned potential PET-MAD, proposed its forms. r²SCAN relaxed the best in a periodic bicrystal, whose boundaries are about 13 Å apart, and this is the lowest that ended soundly, or the simplest that ties with it. It was then set between two perfect crystals at r²SCAN's lattice, which were held at the offset of that bicrystal's grains, and r²SCAN relaxed the 20 Å between them again, in a slab with about 7 Å or more of each. At 1.19 guests per nm², a learned potential proposed the guest's sites, r²SCAN relaxed 7 of them, and the lowest sound one was taken. Each denser cell starts from that site in a smaller repeat, with no new search, so it needn't be the lowest form at its coverage, and whether it would form wasn't calculated. Every cell was relaxed as a bicrystal with guests at one of its two boundaries, whose grains could part and slide, and then between perfect crystals as the clean one was. The guests are an ordered array, and not a random one. The dilute guest had no moment over 0.1 μB, so no cell has spin.", "tests": "On 15 ordered grain boundaries in 11 conductors, 25 Å of each crystal in the slab changed the resistance by at most 0.5%. Relaxing a region about 10 Å thicker around each of those boundaries changed its resistance by at most 2%. As a second code, SIESTA with TBtrans repeated 200 of our smaller ordered boundaries in PBEsol, on the same structures and by the same formula. Of those, 95 had a guest, and 183 were drawn at random. It gave no result on 2 more. Our DFT code's whole resistance differed from SIESTA's by a median 1.3%, and by at most 20%. In seven null tests, in which the guest was the host's own atom in a shaken supercell, the resistance came within 1.5% of the clean boundary's, and our margin for a real change is twice that. Without the refined run, what the guests add in the main method moved by a median 0.2% of the clean boundary's resistance, and by at most 3%, in 51 cells of 19 cases. A null test at copper's coherent twin was then 3.6% off, so without that run the margin is 7% at a boundary that reflects under a tenth.", "lab_check": "We found no usable measurement of what a known amount of an impurity adds to a boundary's resistance. On elemental metals' clean boundaries this method missed its lab check, as in earlier studies, since real polycrystals resisted up to several times as much.", "the_dilute_site": {"about": "In r²SCAN, PBEsol and RPBE, on r²SCAN's structures, scaled to each method's lattice, at a fixed length and at 0 K. A negative energy favours the boundary over the guest's lowest site in the bulk. In 20 tests, twice the area moved such an energy by about 0.04 eV on average (3 to 6% of the mean size), and by 0.2 eV at most. The lab check above isn't of these energies.", "sort": "in place of Ru", "distance_from_the_boundary's_plane_A": 0.87, "segregation_energy_eV": {"r²SCAN": -1.17, "PBEsol": -1.14, "RPBE": -1.1}}, "by_coverage": [{"guests_per_nm2": 1.19, "guests'_spacing_along_their_rows_and_between_those_A": [9.4, 9.0], "doubts": ["Some of these results are doubtful; see the notes after them."], "results": {"r²SCAN": {"specific_resistance_fOhm_m2": 0.503, "conductance_per_fOhm_m2": 0.8757, "perfect_crystal's_ballistic_conductance_per_fOhm_m2": 1.57, "percent_of_channels_reflected": 44.1, "program's_estimate_of_the_k_sum's_error_in_the_conductance_percent": 0.9}, "PBEsol": {"specific_resistance_fOhm_m2": 0.505, "conductance_per_fOhm_m2": 0.8727, "perfect_crystal's_ballistic_conductance_per_fOhm_m2": 1.56, "percent_of_channels_reflected": 44.1, "program's_estimate_of_the_k_sum's_error_in_the_conductance_percent": 0.8}, "LAK": {"specific_resistance_fOhm_m2": 0.505, "conductance_per_fOhm_m2": 0.8749, "perfect_crystal's_ballistic_conductance_per_fOhm_m2": 1.57, "percent_of_channels_reflected": 44.2, "program's_estimate_of_the_k_sum's_error_in_the_conductance_percent": 0.8}}, "clean_boundary's_specific_resistance_fOhm_m2": {"r²SCAN": 0.396, "PBEsol": 0.398, "LAK": 0.398}, "added_resistance_fOhm_m2": {"r²SCAN": 0.107, "PBEsol": 0.107, "LAK": 0.108}, "added_as_percent_of_the_clean": {"r²SCAN": 27, "PBEsol": 27, "LAK": 27}, "agreement": "All 3 methods with a value have it raise the resistance, by 27%.", "in_r²SCAN": {"guest's_neighbours_within_1.25_times_its_shortest_bonds_A": {"Ru": [2.42, 2.42, 2.43, 2.5, 2.56, 2.6, 2.65, 2.72, 2.85, 2.87]}, "widening_over_the_clean_boundary_A": -0.02, "grains'_slide_from_the_start_A": 0.19, "largest_change_in_a_distance_under_3.5_A_from_the_start_A": 0.2, "guest's_Bader_charge_e": -0.27}, "notes_on_the_results": {"doubts": ["In r²SCAN and PBEsol and LAK this cell or the clean one lacks the second, refined self-consistent run, so their difference is less sure."]}}, {"guests_per_nm2": 2.39, "guests'_spacing_along_their_rows_and_between_those_A": [5.0, 8.3], "doubts": ["Some of these results are doubtful; see the notes after them."], "results": {"r²SCAN": {"specific_resistance_fOhm_m2": 0.612, "conductance_per_fOhm_m2": 0.7998, "perfect_crystal's_ballistic_conductance_per_fOhm_m2": 1.57, "percent_of_channels_reflected": 49.0, "program's_estimate_of_the_k_sum's_error_in_the_conductance_percent": 0.8}, "PBEsol": {"specific_resistance_fOhm_m2": 0.615, "conductance_per_fOhm_m2": 0.796, "perfect_crystal's_ballistic_conductance_per_fOhm_m2": 1.56, "percent_of_channels_reflected": 48.9, "program's_estimate_of_the_k_sum's_error_in_the_conductance_percent": 0.8}, "LAK": {"specific_resistance_fOhm_m2": 0.614, "conductance_per_fOhm_m2": 0.7995, "perfect_crystal's_ballistic_conductance_per_fOhm_m2": 1.57, "percent_of_channels_reflected": 49.1, "program's_estimate_of_the_k_sum's_error_in_the_conductance_percent": 0.8}}, "clean_boundary's_specific_resistance_fOhm_m2": {"r²SCAN": 0.396, "PBEsol": 0.398, "LAK": 0.398}, "added_resistance_fOhm_m2": {"r²SCAN": 0.216, "PBEsol": 0.217, "LAK": 0.216}, "added_as_percent_of_the_clean": {"r²SCAN": 55, "PBEsol": 55, "LAK": 54}, "agreement": "All 3 methods with a value have it raise the resistance, by 54% to 55%.", "in_r²SCAN": {"guest's_neighbours_within_1.25_times_its_shortest_bonds_A": {"Ru": [2.37, 2.39, 2.4, 2.47, 2.56, 2.61, 2.68, 2.77, 2.87, 2.92]}, "widening_over_the_clean_boundary_A": -0.04, "grains'_slide_from_the_start_A": 0.31, "largest_change_in_a_distance_under_3.5_A_from_the_start_A": 0.28, "guest's_Bader_charge_e": -0.23}, "notes_on_the_results": {"doubts": ["In r²SCAN and PBEsol and LAK this cell or the clean one lacks the second, refined self-consistent run, so their difference is less sure."]}}, {"guests_per_nm2": 4.77, "guests'_spacing_along_their_rows_and_between_those_A": [4.7, 4.5], "doubts": ["Some of these results are doubtful; see the notes after them."], "results": {"r²SCAN": {"specific_resistance_fOhm_m2": 0.805, "conductance_per_fOhm_m2": 0.6937, "perfect_crystal's_ballistic_conductance_per_fOhm_m2": 1.57, "percent_of_channels_reflected": 55.9, "program's_estimate_of_the_k_sum's_error_in_the_conductance_percent": 0.8}, "PBEsol": {"specific_resistance_fOhm_m2": 0.808, "conductance_per_fOhm_m2": 0.6911, "perfect_crystal's_ballistic_conductance_per_fOhm_m2": 1.56, "percent_of_channels_reflected": 55.8, "program's_estimate_of_the_k_sum's_error_in_the_conductance_percent": 0.8}, "LAK": {"specific_resistance_fOhm_m2": 0.811, "conductance_per_fOhm_m2": 0.6914, "perfect_crystal's_ballistic_conductance_per_fOhm_m2": 1.57, "percent_of_channels_reflected": 56.0, "program's_estimate_of_the_k_sum's_error_in_the_conductance_percent": 0.8}}, "clean_boundary's_specific_resistance_fOhm_m2": {"r²SCAN": 0.396, "PBEsol": 0.398, "LAK": 0.398}, "added_resistance_fOhm_m2": {"r²SCAN": 0.409, "PBEsol": 0.41, "LAK": 0.413}, "added_as_percent_of_the_clean": {"r²SCAN": 103, "PBEsol": 103, "LAK": 104}, "agreement": "All 3 methods with a value have it raise the resistance, by 103% to 104%.", "in_r²SCAN": {"guest's_neighbours_within_1.25_times_its_shortest_bonds_A": {"Ru": [2.34, 2.37, 2.37, 2.49, 2.52, 2.53, 2.75, 2.77, 2.83]}, "widening_over_the_clean_boundary_A": -0.1, "grains'_slide_from_the_start_A": 0.41, "largest_change_in_a_distance_under_3.5_A_from_the_start_A": 0.22, "guest's_Bader_charge_e": -0.21}, "notes_on_the_results": {"doubts": ["From its start at the searched site the grains slid by 0.4 Å, and neighbours' distances changed by up to 0.2 Å. So the boundary has changed its form, and the added resistance includes that.", "In r²SCAN and PBEsol and LAK this cell or the clean one lacks the second, refined self-consistent run, so their difference is less sure."]}}], "the_boundary": {"about": "In r²SCAN, for the clean boundary in the periodic bicrystal. A bond joins atoms within 3.24 Å. An atom is disturbed if its neighbours lie, as a root mean square, over a tenth of the shortest bond from their places in either grain.", "lattice_constants_A": [2.704, 2.704, 4.262], "energy_J_m2": 0.995, "excess_volume_A3_per_A2": 0.05, "repeat's_area_A2": 20.9, "the_boundary's_plane_is": "no mirror or glide plane", "disturbed_atoms_per_nm2": 23.9, "net_bonds_missing_per_nm2": 0.0, "shortest_distances_A": {"bicrystal": {"Ru–Ru": 2.52}, "bulk": {"Ru–Ru": 2.64}}}, "structure_at_4.77_guests_per_nm2": {"guest's_place_among_the_atoms_between_counted_from_0": 14, "repeat_in_the_plane_A": [[4.6836, 0.0, 0.0], [-2.3418, 4.4716, 0.0]], "lower_crystal": {"fills_the_heights_below_A": 2.928, "vectors_A": [[4.6836, 0.0, 0.0], [-2.3418, 4.4716, 0.0], [-2.3418, 0.4088, 1.2888]], "atoms_A": [["Ru", 0.968, 1.929, 5.828], ["Ru", 2.529, -0.102, 6.472]]}, "atoms_between_A": [["Ru", 0.964, 1.114, 3.253], ["Ru", 0.186, 3.558, 3.897], ["Ru", 3.307, 1.525, 4.546], ["Ru", 2.528, 3.963, 5.186], ["Ru", 0.967, 1.936, 5.825], ["Ru", 0.186, 4.376, 6.472], ["Ru", 3.312, 2.338, 7.114], ["Ru", 0.183, 0.309, 7.763], ["Ru", 0.969, 2.755, 8.398], ["Ru", 2.519, 0.725, 9.035], ["Ru", -1.365, 3.171, 9.717], ["Ru", 0.174, 1.156, 10.348], ["Ru", 0.993, 3.568, 10.916], ["Ru", 2.494, 1.446, 11.692], ["P", -1.225, 4.022, 12.049], ["Ru", 0.058, 2.218, 12.906], ["Ru", 1.648, 4.274, 13.505], ["Ru", 2.449, 1.855, 14.22], ["Ru", -0.748, 3.886, 14.833], ["Ru", 0.075, 1.457, 15.458], ["Ru", 1.621, 3.497, 16.085], ["Ru", 2.407, 1.053, 16.746], ["Ru", -0.713, 3.086, 17.375], ["Ru", 0.062, 0.641, 18.042], ["Ru", 1.624, 2.667, 18.685], ["Ru", 2.403, 0.225, 19.326], ["Ru", -0.721, 2.259, 19.966], ["Ru", 2.405, 4.293, 20.607], ["Ru", 1.623, 1.854, 21.25], ["Ru", 0.06, 3.885, 21.898], ["Ru", -0.717, 1.442, 22.545]], "upper_crystal": {"fills_the_heights_above_A": 22.867, "vectors_A": [[-4.6836, 0.0, 0.0], [2.3418, -4.4716, 0.0], [2.3418, -0.4088, 1.2888]], "atoms_A": [["Ru", 3.963, -1.805, 18.678], ["Ru", 2.401, 0.227, 19.323]]}}, "run_times": ["r²SCAN relaxation between two leads, in our DFT code (53 atoms): 9 s on one H200.", "r²SCAN relaxation of a bicrystal and its third vector, in our DFT code, 2 runs (80 to 160 atoms): 85 to 219 s each on 32 vCPUs (AMD EPYC).", "r²SCAN relaxation of a bicrystal and its third vector, in our DFT code, 2 runs (80 to 160 atoms): 14 to 18 s each on one H200.", "r²SCAN relaxation between two leads, in our DFT code, 2 runs (106 to 212 atoms): 16 to 33 s each on one H100.", "r²SCAN transmission in our DFT code, 4 runs (77 to 308 atoms): 71 to 531 s each on one H100.", "PBEsol transmission in our DFT code, 3 runs (77 to 308 atoms): 50 to 427 s each on one H100.", "LAK transmission in our DFT code, 3 runs (77 to 308 atoms): 62 to 627 s each on one H100.", "PBEsol transmission in our DFT code (77 atoms): 1,539 s on 32 vCPUs (Intel Xeon).", "LAK transmission in our DFT code (77 atoms): 670 s on 32 vCPUs (AMD EPYC).", "r²SCAN relaxation of a bicrystal and its third vector, in our DFT code, 2 runs (40 atoms): 38 to 177 s each on 16 vCPUs (AMD EPYC).", "r²SCAN relaxation between two leads, in our DFT code (53 atoms): 236 s on 32 vCPUs (Intel Xeon)."]}